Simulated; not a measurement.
{"material": "amorphous Si₇₉N₂₁ at 2.633 g/cm³", "family": "covalent amorphous films", "design": {"base": "Si", "second": "N", "second_percent": 21, "third": null, "third_percent": 0, "fourth": null, "fourth_percent": 0, "packing": 105}, "nominal_atomic_percent": {"N": 21.0, "Si": 79.0}, "method": "One cell of this glass, which learned potentials quenched from the melt and DFT then relaxed. One cell's values scatter about the glass's. Springs hindered gas molecules from forming while it was hot, and where there is Si they also hinder any O from bonding to C or H. The density is an input. So fast a quench leaves far more dangling bonds than a real film has, and the composition may really crystallise or unmix. VASP then calculated the cells in r²SCAN+rVV10 at one k-point, without spin. A cell counts as relaxed if no force is over 0.15 eV/Å. A learned potential proposes how the ions follow a strain or a field, and directions in which it slides are pinned. That can leave one cell's modulus a fifth too high. The moduli are Voigt's averages, an upper bound. Neighbours are counted within 0.4 Å of the sum of their covalent radii but not across four-membered rings, and their means are over the atoms other than hydrogen. The mean bond length averages each kind of bond's median, and leaves out bonds to hydrogen. The formation energy is from the elements' crystals and molecules, whose runs had their own cutoff and k-meshes, with no correction. The electrons' responses are plain r²SCAN's. The spectrum is of independent electrons on a finer mesh, with the empty bands raised by HSE06's shift. The index is at 633 nm, from ε∞ in a finite field, with that spectrum's dispersion. A defect's absorption can pull a cell's index below √ε∞.", "check_against_measurements": {"summary": "Against measurements on deposited films, at their measured densities, this method's mean error, and its root-mean-square error in a change, were: Young's modulus 15% high and 31% (9 cases, and 4 with no value); index 31% high and 76% (10 cases, and 7 with no value); dielectric constant κ 4% low and 23% (13 cases, and 1 with no value). Over amorphous materials of all sorts, they were 1% high and 2% for 50 bond lengths, and 1% high and 13% for 53 coordination numbers. The index did no better than predicting no change. No formation energy or thermal conductivity was compared.", "properties": {"Young's modulus": {"bar": "missed, with an error in a change of 31%, against a bar of 22% and 143% for predicting no change", "least_change_taken_as_resolved": "37%"}, "dielectric constant κ": {"bar": "missed, with an error in a change of 23%, against a bar of 15% and 40% for predicting no change", "least_change_taken_as_resolved": "27%"}, "mean bond length": {"bar": "missed, with an error in a change of 2.7% among films, against a bar of 2% and 22% for predicting no change", "least_change_taken_as_resolved": "4%"}, "mean coordination number": {"bar": "missed, with an error in a change of 13% (15% among films), against a bar of 10% and 69% for predicting no change", "least_change_taken_as_resolved": "17%"}}, "failed": {"refractive index": "an error in a change of 76%, against a bar of 3.5% and 18% for predicting no change"}}, "atoms_in_the_cell": {"N": 22, "Si": 82}, "density_g_per_cm3": 2.633, "youngs_modulus_gpa": 155.447, "mean_coordination": 3.769, "mean_bond_length_angstrom": 2.135, "formation_energy_ev_per_atom": -0.163, "pressure_gpa": 2.939, "bulk_modulus_gpa": 111.68, "shear_modulus_gpa": 61.295, "electronic_dielectric_constant": 13.8, "hse06_gap_between_levels_at_gamma_ev": 0.818, "failures": [], "structure_from_the_learned_potential": {"cubic_cell_side_angstrom": 11.809, "positions_angstrom": {"N": [[1.563, 10.819, 1.528], [7.182, 5.949, 2.73], [1.492, 0.519, 3.958], [8.581, 9.36, 2.599], [8.554, 4.821, 0.308], [7.945, 6.044, 9.596], [9.889, 5.494, 2.597], [1.554, 9.592, 4.086], [10.928, 7.987, 3.545], [10.867, 9.192, 0.905], [3.944, 6.548, 5.069], [2.959, 1.373, 1.799], [8.407, 7.718, 0.237], [4.321, 6.097, 2.237], [4.46, 10.833, 1.975], [3.955, 8.612, 3.264], [11.063, 10.78, 3.102], [3.885, 2.461, 7.401], [6.105, 8.279, 1.645], [1.791, 6.949, 3.407], [6.216, 5.927, 0.083], [3.635, 11.662, 11.349]], "Si": [[10.697, 2.529, 4.57], [3.891, 8.598, 11.416], [4.56, 11.445, 5.145], [7.846, 6.2, 11.328], [10.093, 7.704, 7.484], [11.354, 0.314, 10.966], [1.1, 6.855, 10.178], [1.708, 9.034, 10.648], [6.589, 5.744, 6.36], [5.695, 2.34, 0.416], [0.971, 10.901, 3.162], [0.23, 3.035, 8.323], [0.738, 8.067, 4.203], [3.19, 4.904, 1.589], [2.374, 10.117, 8.695], [3.562, 1.65, 5.883], [11.337, 5.153, 1.697], [5.07, 10.647, 11.125], [9.932, 3.956, 11.466], [5.919, 6.533, 1.694], [1.981, 1.96, 3.089], [1.483, 3.187, 11.553], [3.538, 8.137, 8.063], [6.587, 8.526, 5.068], [4.083, 4.939, 9.651], [1.241, 4.674, 7.02], [1.169, 1.617, 9.916], [7.524, 10.244, 3.748], [5.568, 2.184, 2.781], [7.654, 6.611, 4.326], [10.028, 0.283, 3.638], [8.196, 2.392, 8.335], [8.377, 4.866, 2.054], [7.674, 9.014, 8.674], [10.101, 6.468, 4.027], [7.79, 0.258, 10.068], [11.777, 4.712, 4.911], [11.505, 1.722, 6.541], [5.627, 11.642, 3.049], [10.306, 1.801, 0.616], [8.561, 0.887, 1.868], [5.679, 4.379, 11.231], [11.135, 6.048, 11.343], [7.742, 2.812, 2.926], [6.754, 6.915, 8.603], [0.395, 10.247, 0.325], [0.849, 10.406, 6.971], [0.359, 8.115, 6.517], [8.368, 8.98, 6.485], [3.092, 0.308, 9.745], [3.486, 2.697, 0.781], [10.065, 8.079, 11.588], [9.865, 9.003, 9.459], [3.479, 4.145, 7.481], [3.509, 6.996, 3.477], [9.891, 11.327, 9.379], [7.724, 1.018, 6.466], [7.622, 8.959, 1.173], [1.52, 0.558, 5.727], [3.253, 9.563, 4.555], [1.589, 6.791, 7.914], [7.248, 11.197, 0.363], [0.213, 2.891, 1.747], [10.655, 11.543, 7.234], [4.356, 8.035, 5.917], [6.208, 10.688, 9.08], [9.26, 5.646, 8.436], [8.996, 11.099, 5.578], [6.502, 2.349, 9.923], [4.749, 7.159, 9.75], [3.101, 11.603, 1.188], [5.738, 11.765, 7.11], [2.401, 5.264, 11.188], [4.736, 1.485, 8.547], [1.34, 5.317, 3.06], [10.315, 9.297, 2.562], [8.126, 4.228, 6.908], [4.581, 9.108, 1.774], [3.853, 3.154, 4.142], [8.465, 2.811, 5.113], [4.511, 5.006, 5.586], [10.001, 3.601, 9.212]]}}, "structure_relaxed_by_dft": {"cubic_cell_side_angstrom": 11.809, "positions_angstrom": {"N": [[1.537, 10.825, 1.523], [7.193, 5.946, 2.765], [1.5, 0.538, 3.941], [8.603, 9.317, 2.607], [8.506, 4.787, 0.334], [7.92, 5.981, 9.619], [9.887, 5.509, 2.606], [1.554, 9.623, 4.104], [10.941, 7.985, 3.575], [10.883, 9.15, 0.901], [3.988, 6.59, 5.076], [2.975, 1.365, 1.766], [8.419, 7.691, 0.244], [4.32, 6.106, 2.27], [4.437, 10.824, 1.932], [3.947, 8.641, 3.259], [11.053, 10.769, 3.095], [3.97, 2.446, 7.35], [6.107, 8.291, 1.697], [1.804, 6.988, 3.435], [6.171, 6.022, 0.125], [3.631, 11.664, 11.329]], "Si": [[10.718, 2.61, 4.532], [3.882, 8.597, 11.427], [4.615, 11.464, 5.076], [7.819, 6.178, 11.349], [10.095, 7.7, 7.509], [11.333, 0.336, 11.004], [1.129, 6.842, 10.194], [1.706, 9.034, 10.648], [6.604, 5.753, 6.355], [5.674, 2.559, 0.309], [0.958, 10.916, 3.162], [0.224, 3.03, 8.327], [0.748, 8.087, 4.247], [3.21, 4.874, 1.643], [2.352, 10.113, 8.691], [3.636, 1.644, 5.824], [11.355, 5.201, 1.713], [5.08, 10.643, 11.138], [9.872, 3.934, 11.433], [5.924, 6.562, 1.767], [1.992, 1.962, 3.06], [1.429, 3.261, 11.528], [3.549, 8.186, 8.026], [6.612, 8.609, 5.026], [4.104, 5.009, 9.49], [1.227, 4.69, 7.051], [1.154, 1.629, 9.936], [7.582, 10.337, 3.688], [5.597, 2.168, 2.687], [7.654, 6.661, 4.354], [10.004, 0.237, 3.699], [8.057, 2.473, 8.388], [8.381, 4.847, 2.088], [7.684, 8.941, 8.627], [10.096, 6.481, 4.041], [7.735, 11.783, 10.064], [11.762, 4.759, 4.968], [11.553, 1.765, 6.495], [5.661, 11.618, 2.947], [10.316, 1.823, 0.668], [8.578, 0.863, 1.908], [5.355, 4.63, 11.331], [11.134, 5.97, 11.321], [7.758, 2.798, 2.974], [6.749, 6.866, 8.613], [0.378, 10.239, 0.32], [0.869, 10.427, 6.963], [0.362, 8.139, 6.55], [8.402, 8.982, 6.444], [3.045, 0.29, 9.732], [3.415, 2.675, 0.706], [10.083, 8.033, 11.582], [9.871, 9.009, 9.466], [3.462, 4.1, 7.39], [3.512, 7.027, 3.497], [9.909, 11.336, 9.395], [7.762, 1.007, 6.53], [7.634, 8.925, 1.196], [1.575, 0.594, 5.719], [3.26, 9.608, 4.54], [1.615, 6.816, 7.92], [7.256, 11.116, 0.401], [0.203, 2.944, 1.795], [10.721, 11.601, 7.281], [4.398, 8.09, 5.905], [6.103, 10.503, 9.01], [9.306, 5.629, 8.5], [9.097, 11.104, 5.691], [6.427, 1.934, 9.961], [4.744, 7.233, 9.721], [3.077, 11.587, 1.162], [5.78, 11.701, 7.066], [2.512, 5.276, 11.183], [4.686, 1.358, 8.494], [1.304, 5.372, 3.083], [10.33, 9.273, 2.562], [8.152, 4.266, 6.922], [4.574, 9.1, 1.762], [3.892, 3.164, 4.084], [8.493, 2.787, 5.16], [4.531, 5.026, 5.562], [9.963, 3.514, 9.2]]}}, "run_times": ["melt and quenches on learned NEPs in LAMMPS, and an anneal on PET-MAD-S 1.6, 6 runs (97 to 104 atoms): 4,584 to 5,149 s each on 4 vCPUs (AMD EPYC).", "r²SCAN+rVV10 relaxation in VASP, 6 runs (97 to 104 atoms): 535 to 2,366 s each on 16 vCPUs (AMD EPYC).", "r²SCAN response to a field in VASP, 2 runs (97 to 104 atoms): 2,293 to 4,468 s each on 16 vCPUs (AMD EPYC).", "r²SCAN+rVV10 force constants in VASP, 2 runs (97 to 104 atoms): 824 to 880 s each on 16 vCPUs (AMD EPYC).", "r²SCAN+rVV10 elastic constants in VASP, 6 runs (97 to 104 atoms): 823 to 1,789 s each on 16 vCPUs (AMD EPYC).", "HSE06 levels in VASP, 4 runs (97 to 104 atoms): 124 to 643 s each on 16 vCPUs (AMD EPYC).", "r²SCAN optical spectrum in VASP, 4 runs (97 to 104 atoms): 530 to 964 s each on 16 vCPUs (AMD EPYC).", "r²SCAN response to a field in VASP, with no result, 2 runs: 94 to 98 s each on 16 vCPUs (AMD EPYC)."]}